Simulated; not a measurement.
{"formula": "CaZn3O4", "space_group": "Cm", "property": "electric field gradients and quadrupole couplings", "method": {"name": "r²SCAN", "program": "dft", "known_error": "In our tests on 74 crystals, 83 quadrupole couplings of various elements lay typically 10% from the measured ones, and within 25% four times in five, though small ones can be far off."}, "notes": ["The gradients are for atoms at rest. Vzz is the tensor's principal value of largest size. A coupling is the size of eQVzz/h, for the isotope's tabulated quadrupole moment Q (Stone, IAEA, INDC(NDS)-0833, 2021). A site's number counts its element's sites in the structure's order.", "The remaining notes are on the crystal's structure and ground state.", "The gap of an oxide of Zn, Cd, In or tetravalent Sn in r²SCAN is often half the real one."], "caution": "The crystal's structure or ground state is in some doubt; see the notes after the results.", "structure": {"cell": {"a": 12.103, "b": 3.374, "c": 5.784, "beta": 117.89}, "sites": [["Ca", "2a", 0, 0, 0], ["Zn", "2a", 0.2402, 0, 0.8913], ["Zn", "2a", 0.5006, 0, 0.4877], ["Zn", "2a", 0.7557, 0, 0.4133], ["O", "2a", 0.0552, 0, 0.6887], ["O", "2a", 0.3087, 0, 0.2922], ["O", "2a", 0.5742, 0, 0.2545], ["O", "2a", 0.7935, 0, 0.7895]], "relaxed_in": "r²SCAN", "starting_structure": "a calculated one from the Alexandria database"}, "values": {"sites": {"Ca": {"Vzz_1e21_V_per_m2": -2.07, "asymmetry": 0.27, "isotope": "43Ca", "quadrupole_coupling_size_MHz": 2.04, "highest_NQR_line_MHz": 0.434}, "Zn1": {"Vzz_1e21_V_per_m2": 2.46, "asymmetry": 0.46, "Vzz_axis": "at 76° to its shortest bond (to O)", "isotope": "67Zn", "quadrupole_coupling_size_MHz": 7.26, "highest_NQR_line_MHz": 2.1}, "Zn2": {"Vzz_1e21_V_per_m2": 3.01, "asymmetry": 0.01, "Vzz_axis": "at 82° to its shortest bond (to O)", "isotope": "67Zn", "quadrupole_coupling_size_MHz": 8.87, "highest_NQR_line_MHz": 2.66}, "Zn3": {"Vzz_1e21_V_per_m2": -1.68, "asymmetry": 0.31, "Vzz_axis": "at 39° to its shortest bond (to O)", "isotope": "67Zn", "quadrupole_coupling_size_MHz": 4.97, "highest_NQR_line_MHz": 1.46}, "O1": {"Vzz_1e21_V_per_m2": -6.93, "asymmetry": 0.11, "isotope": "17O", "quadrupole_coupling_size_MHz": 4.29, "highest_NQR_line_MHz": 1.28}, "O2": {"Vzz_1e21_V_per_m2": -1.25, "asymmetry": 0.58, "isotope": "17O", "quadrupole_coupling_size_MHz": 0.771, "highest_NQR_line_MHz": 0.219}, "O3": {"Vzz_1e21_V_per_m2": 6.92, "asymmetry": 0.69, "isotope": "17O", "quadrupole_coupling_size_MHz": 4.29, "highest_NQR_line_MHz": 1.19}, "O4": {"Vzz_1e21_V_per_m2": -7.43, "asymmetry": 0.12, "isotope": "17O", "quadrupole_coupling_size_MHz": 4.6, "highest_NQR_line_MHz": 1.38}}}, "ground_state": {"method": "r²SCAN", "program": "dft", "energy_above_hull_meV_per_atom": 100, "magnetic_order": "none"}, "notes_on_the_results": {"notes": ["The remaining notes are on the crystal's structure and ground state.", "Learned potentials relaxed some other structures of this formula and put them higher, and DFT didn't calculate them, so one may still be lower."]}, "run_times": {"this_property": ["r²SCAN single point with electric field gradients (8 atoms, 384 k-points): 16 s on 4 vCPUs (AMD EPYC)."]}}